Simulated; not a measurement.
{"formula": "CuMnZrS4", "space_group": "Imma", "property": "magnetic moments under pressure", "method": {"name": "r²SCAN, from cells of slightly less and more volume with the shape and atoms relaxed, at 0 K", "program": "dft", "known_error": "In our tests of r²SCAN on three strongly magnetic metals, the net moment's fall with pressure was within 12% of the measured one in two of them, but three times too small in YFe₂, and in 29 crystals whose d ln m/d ln V was 1 or more, another meta-GGA found no magnetic order in half, and typically differed by a factor of two in the rest."}, "notes": ["The remaining notes are on the crystal's structure and ground state.", "Without a U, r²SCAN can turn an insulating sulfide or selenide with moments into a metal, as r²SCAN did GaV₄S₈ in our tests, though most such metals had no gap in HSE06 either.", "r²SCAN can give a metal moments that are too large, or that the real one lacks, and can choose the wrong order."], "structure": {"cell": {"a": 7.297, "b": 7.26, "c": 10.156}, "sites": [["Cu", "4e", 0, 0.25, 0.619], ["Mn", "4a", 0, 0, 0], ["Zr", "4c", 0.25, 0.25, 0.25], ["S", "8h", 0, 0.0023, 0.245], ["S", "8i", 0.2344, 0.25, 0.999]], "relaxed_in": "r²SCAN", "starting_structure": "a calculated one, made by putting other elements into a structure from the Materials Project or the Crystallography Open Database and relaxing it with the learned potential PET-OMat"}, "values": {"log_moment_slope_with_log_volume": 0.57, "hydrostatic_bulk_modulus_GPa": 81.5}, "ground_state": {"method": "r²SCAN", "program": "dft", "energy_above_hull_meV_per_atom": 11, "magnetic_order": "ferromagnetic"}, "notes_on_the_results": {"notes": ["With 2% less and more volume (steps of 0.02 in ln V), and the shape and atoms relaxed, in the same magnetic order, the pressure changes by +1.71 and −1.55 GPa, which is a bulk modulus of 81.5 GPa. Each 1% of volume changes a by 0.26%, b by 0.29% and c by 0.45%.", "The integral of the spin density's size, which is 0.66 μB per atom, changes by −1.13% when squeezed and by +1.17% when stretched, so d ln m/d ln V is 0.57. The net moment changes by −0.001 and +0.002 μB per formula unit."]}, "run_times": {"this_property": ["r²SCAN relaxation in a fixed cell, 8 runs (14 atoms, 7×7×7 k-mesh, spin-polarised): from 28 s (2 steps) to 51 s (4 steps) on 16 vCPUs (AMD EPYC), summing to 5.5 min."]}}